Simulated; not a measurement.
{"formula": "Mg2PtZn", "space_group": "I-4m2", "property": "orbital make-up of the electronic states", "method": {"name": "r²SCAN, with Löwdin's projections of the states", "program": "our DFT code", "known_error": "In our tests on 61 crystals, our DFT code and VASP agreed within 0.05 eV on a centre and 1 point on a share nine times in ten, but another choice of orbitals often changes a share by 10 to 60% of itself, and typically moves a centre by 0.1 eV, or by 0.3 for an early metal's d and 0.7 for a metal's p."}, "notes": ["Our DFT code projects the states on free atoms' orbitals, made orthogonal by Löwdin's method, and our own script averages over energy, so counts and shares are approximate.", "A shell's centre is the mean energy of the middle 80% of its filled states, over all its element's atoms, and its marks are the means around their 10% and 90% points. Its count includes its share of the bonds, so a formally empty shell has one too.", "In our tests against measurement (in arXiv:1505.05245 and arXiv:2007.11150), r²SCAN put the d states of Zn and Cd 1.6 to 3.2 eV too high.", "Energies are from the Fermi level, and states are counted down to −12 eV, or −17 for Zn 3d. A shell may have gaps between its marks, so its centre is a mean and needn't be a level. Weight in a distant band can pull a mark far out, and the centre too.", "Densities of states are of both spins, and are converged to about 5%, except beside narrow peaks and in dips. Those at the Fermi level are averaged over about 0.1 eV, so beside a steep edge they take in its tail.", "These states are calculated without spin–orbit coupling, which would split Pt 5d."], "caution": "Some of these results are doubtful; see the notes after them.", "structure": {"cell": {"a": 3.935, "c": 8.22}, "sites": [["Mg", "2a", 0, 0, 0], ["Mg", "2c", 0, 0.5, 0.25], ["Pt", "2b", 0, 0, 0.5], ["Zn", "2d", 0, 0.5, 0.75]], "relaxed_in": "r²SCAN", "starting_structure": "a calculated one from the Alexandria database"}, "values": {"filled_shells": {"Pt 5d": {"electrons_per_atom": 9.4, "centre_eV": -3.44, "lower_mark_eV": -4.7, "upper_mark_eV": -2.2}, "Zn 3d": {"electrons_per_atom": 10.0, "centre_eV": -7.63, "lower_mark_eV": -7.8, "upper_mark_eV": -7.5}}, "states_at_the_fermi_level_per_eV_per_atom": 0.24, "mean_states_per_eV_per_atom_in_ranges_from_the_fermi_level": {"−1.5 to 0 eV": 0.31, "−0.3 to 0 eV": 0.26, "0 to 0.3 eV": 0.22, "0 to 1.5 eV": 0.22}, "shares_at_the_fermi_level_percent": {"Pt 5d": 14, "the rest": 86}, "states_at_the_fermi_level_per_eV_per_atom_of_its_element": {"Pt 5d": 0.13, "Zn 3d": 0.004}}, "ground_state": {"method": "r²SCAN", "program": "our DFT code", "energy_above_hull_meV_per_atom": 64, "magnetic_order": "none"}, "notes_on_the_results": {"notes": ["Within 1.5 eV of the Fermi level the density of states, per eV and atom and averaged over about 0.1 eV, is highest (0.40) at the upper end of that range. Within 1.5 eV of the Fermi level it is lowest (0.18) at +1.00 eV.", "The rest of the states lies in shells that aren't named, such as most elements' outer s, or in no orbital, as between the atoms. At the Fermi level it is so large that the named shells are a poor description. Most metals' empty p shells aren't projected on, so their neighbours' counts and shares take in part of that weight.", "The remaining notes are on the crystal's structure and ground state.", "The crystal lies 64 meV per atom above another structure of this formula, one built by analogy with a form of Mg₂RhZn, in space group Cmcm."]}, "run_times": {"this_property": ["Our DFT code, r²SCAN single point with density of states (4 atoms, 10×10×10 k-mesh, 19×19×19 k-mesh for the density of states): 63 s on 4 vCPUs (Intel Xeon)."]}}